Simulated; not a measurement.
{"series": "A vacancy of N, in a stack of monoclinic HfO₂(010) between TiN(001) electrodes with 7.5 more O per nm², by its depth", "what_changes": "its depth", "about": "These values are gathered from the members' own records, and the series may have further members that aren't given here. A pair of members is compared in the methods that have both. The methods disagree on it if two put it in opposite orders, each by more than any stated margin, and it's otherwise too close to tell if one is within that margin. Signs are counted likewise. A percentage is null where the mean size is within the margin. Agreement between methods doesn't show that they're right.", "quantities": [{"quantity": "the formation energy at the electrode's Fermi level, with atoms from their elements, in eV", "methods_and_checks": ["Plane-wave PAW DFT, with waves that fade out about a cutoff of 510 eV and end at 561, a shifted 2×2×1 k-mesh and 0.2 eV of Gaussian smearing, extrapolated to none. The meta-GGA r²SCAN relaxed all the atoms, and so did the screened hybrid HSE06 for a defect that was put over 3.5 Å into the oxide. The other values, with the meta-GGA LAK's and the GGA PBEsol's, are single points on r²SCAN's structures. Each functional's last run had a search for lower electronic states, and a free spin unless a note says otherwise. A hybrid gives the oxide the widest gap of these, and is the least suited to the metal. Against 10 measured barriers for electrons, in stacks with stoichiometric interfaces, HSE06 was 1.34 eV off on average (42% of their size), mostly too low. That failed our check, as it did no better between like cases than predicting no change. Against 8 measured barriers for electrons, in stacks with oxidised interfaces, HSE06 was 0.80 eV off on average (25% of their size), mostly too low. That failed our check, as it did no better between like cases than predicting no change. A defect's shift of the barrier had the measured sign in 9 of 9 cases in HSE06, as a median over sites, though 7 of those medians were under 0.1 eV. No formation energy or size of a shift was checked. The cell is neutral, so any charge on the defect comes from the electrodes, whose Fermi level sets it. Every value is for this cell's 9.4 × 10¹³ defects per cm², with no correction to a lone defect. Inside the oxide that density favours smaller charges, lowers a positive defect's levels and raises a negative one's. No value has vibrations or temperature."], "members": [{"member": "4.4 Å inside the electrode from interface 1, where N52 had six Ti", "HSE06": 2.74, "LAK": 3.03, "r²SCAN": 3.08, "PBEsol": 2.78}, {"member": "in the electrode's outer plane at interface 1, where N106 had five Ti", "note": "In r²SCAN O294 has left its own site and taken the N's, so the values include that move, and the vacancy is no longer at the place given. In r²SCAN the bonding also changed over 5 Å from the defect (6 bonds), which is particular to this model, and the bands' shifts include that dipole. The barrier's shift is this form's, and not the defect's in general. In r²SCAN another form, in which no atom has left its site, is 2.07 eV higher, and at this cell's density shifts it by +0.03 eV instead of −0.08.", "HSE06": -0.23, "LAK": -0.1, "r²SCAN": -0.09, "PBEsol": -0.42}], "agreement": {"margin": 0.05, "all methods": {"on_each_member's_sign": {"agree": 2, "disagree": 0}, "on_each_pair's_order": {"agree": 1, "disagree": 0}}, "LAK against HSE06": {"on_each_member's_sign": {"agree": 2, "disagree": 0}, "on_each_pair's_order": {"agree": 1, "disagree": 0}, "mean_difference": 0.21, "mean_absolute_difference_as_percent_of_the_mean_size": 14.1, "mean_absolute_difference_in_changes_between_members_as_percent_of_their_mean_size": 5.4}, "r²SCAN against HSE06": {"on_each_member's_sign": {"agree": 2, "disagree": 0}, "on_each_pair's_order": {"agree": 1, "disagree": 0}, "mean_difference": 0.24, "mean_absolute_difference_as_percent_of_the_mean_size": 16.2, "mean_absolute_difference_in_changes_between_members_as_percent_of_their_mean_size": 6.7}, "PBEsol against HSE06": {"on_each_member's_sign": {"agree": 2, "disagree": 0}, "on_each_pair's_order": {"agree": 1, "disagree": 0}, "mean_difference": -0.075, "mean_absolute_difference_as_percent_of_the_mean_size": 7.7, "mean_absolute_difference_in_changes_between_members_as_percent_of_their_mean_size": 7.7}}}, {"quantity": "the shift of the electron barrier at the nearer interface, in eV", "methods_and_checks": ["Plane-wave PAW DFT, with waves that fade out about a cutoff of 510 eV and end at 561, a shifted 2×2×1 k-mesh and 0.2 eV of Gaussian smearing, extrapolated to none. The meta-GGA r²SCAN relaxed all the atoms, and so did the screened hybrid HSE06 for a defect that was put over 3.5 Å into the oxide. The other values, with the meta-GGA LAK's and the GGA PBEsol's, are single points on r²SCAN's structures. Each functional's last run had a search for lower electronic states, and a free spin unless a note says otherwise. A hybrid gives the oxide the widest gap of these, and is the least suited to the metal. Against 10 measured barriers for electrons, in stacks with stoichiometric interfaces, HSE06 was 1.34 eV off on average (42% of their size), mostly too low. That failed our check, as it did no better between like cases than predicting no change. Against 8 measured barriers for electrons, in stacks with oxidised interfaces, HSE06 was 0.80 eV off on average (25% of their size), mostly too low. That failed our check, as it did no better between like cases than predicting no change. A defect's shift of the barrier had the measured sign in 9 of 9 cases in HSE06, as a median over sites, though 7 of those medians were under 0.1 eV. No formation energy or size of a shift was checked. The cell is neutral, so any charge on the defect comes from the electrodes, whose Fermi level sets it. Every value is for this cell's 9.4 × 10¹³ defects per cm², with no correction to a lone defect. Inside the oxide that density favours smaller charges, lowers a positive defect's levels and raises a negative one's. No value has vibrations or temperature."], "members": [{"member": "4.4 Å inside the electrode from interface 1, where N52 had six Ti", "HSE06": -0.02, "LAK": -0.01, "r²SCAN": -0.01, "PBEsol": -0.01}, {"member": "in the electrode's outer plane at interface 1, where N106 had five Ti", "note": "In r²SCAN O294 has left its own site and taken the N's, so the values include that move, and the vacancy is no longer at the place given. In r²SCAN the bonding also changed over 5 Å from the defect (6 bonds), which is particular to this model, and the bands' shifts include that dipole. The barrier's shift is this form's, and not the defect's in general. In r²SCAN another form, in which no atom has left its site, is 2.07 eV higher, and at this cell's density shifts it by +0.03 eV instead of −0.08.", "HSE06": -0.08, "LAK": -0.08, "r²SCAN": -0.08, "PBEsol": -0.08}], "agreement": {"margin": 0.02, "all methods": {"on_each_member's_sign": {"agree": 1, "disagree": 0, "too_close_to_tell": 1}, "on_each_pair's_order": {"agree": 1, "disagree": 0}}, "LAK against HSE06": {"on_each_member's_sign": {"agree": 1, "disagree": 0, "too_close_to_tell": 1}, "on_each_pair's_order": {"agree": 1, "disagree": 0}, "mean_difference": 0.005, "mean_absolute_difference_as_percent_of_the_mean_size": 10.0, "mean_absolute_difference_in_changes_between_members_as_percent_of_their_mean_size": 16.7}, "r²SCAN against HSE06": {"on_each_member's_sign": {"agree": 1, "disagree": 0, "too_close_to_tell": 1}, "on_each_pair's_order": {"agree": 1, "disagree": 0}, "mean_difference": 0.005, "mean_absolute_difference_as_percent_of_the_mean_size": 10.0, "mean_absolute_difference_in_changes_between_members_as_percent_of_their_mean_size": 16.7}, "PBEsol against HSE06": {"on_each_member's_sign": {"agree": 1, "disagree": 0, "too_close_to_tell": 1}, "on_each_pair's_order": {"agree": 1, "disagree": 0}, "mean_difference": 0.005, "mean_absolute_difference_as_percent_of_the_mean_size": 10.0, "mean_absolute_difference_in_changes_between_members_as_percent_of_their_mean_size": 16.7}}}]}